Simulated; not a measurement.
{"material": "amorphous Ge₂₃Se₅₇Te₂₀", "family": "selector and phase-change alloys", "design": {"base": "Se", "second": "Ge", "second_percent": 23, "third": "Te", "third_percent": 20, "fourth": null, "fourth_percent": 0}, "nominal_atomic_percent": {"Ge": 23.0, "Se": 57.0, "Te": 20.0}, "method": "A learned potential (a NEP) cooled 6 melts of about 100 atoms (starting temperature 1200 K) at 0.7 K/ps, under 0.3 GPa, and another, PET-MAD, annealed them. r²SCAN+rVV10 then relaxed each glass's atoms and volume at 0 K. The melts were cooled under a load, which was chosen to bring six trial glasses near their measured densities. So fast a quench leaves more disorder than a real glass has, and the composition may really crystallise or unmix. VASP then calculated the cells in r²SCAN+rVV10 at one k-point, without spin. A cell counts as relaxed if no force is over 0.15 eV/Å. A learned potential proposes how the ions follow a strain or a field, and directions in which it slides are pinned. That can leave one cell's modulus a fifth too high. The moduli are Voigt's averages, an upper bound. Neighbours are counted within 0.4 Å of the sum of their covalent radii but not across four-membered rings, and their means are over the atoms. The mean bond length averages each kind of bond's median. The formation energy is from the elements' crystals and molecules, whose runs had their own cutoff and k-meshes, with no correction. The electrons' responses are plain r²SCAN's. The spectrum is of independent electrons on a finer mesh, with the empty bands raised by HSE06's shift. Tauc's line is fitted where α is 100,000 to 400,000 per cm. The index is at 1550 nm, from that spectrum alone. The index leaves out the defects' absorption, below the Tauc gap or under 0.25 eV in r²SCAN. A nearly gapless cell's index can be a fifth from the others'.", "check_against_measurements": {"summary": "Against measurements on chalcogenide films and glasses, this method's mean error, and its root-mean-square error in a change, were: density 3% low and 4% (32 cases, and 1 with no value); Young's modulus 14% low and 20% (32 cases); index 7% high and 11% (18 cases); dielectric constant κ 4% high and 24% (8 cases, and 2 with no value); Tauc gap 22% low and 29% (27 cases). Over amorphous materials of all sorts, they were 1% high and 2% for 50 bond lengths, and 1% high and 13% for 53 coordination numbers. Between like materials the Tauc gap did no better than predicting no change. There were too few cases to judge dielectric constant κ. No formation energy or thermal conductivity was compared.", "properties": {"density": {"bar": "met", "least_change_taken_as_resolved": "10%"}, "Young's modulus": {"bar": "missed, with an error in a change of 20%, against a bar of 13% and 44% for predicting no change", "least_change_taken_as_resolved": "22%"}, "refractive index": {"bar": "missed, with an error in a change of 11%, against a bar of 3.5% and 22% for predicting no change", "least_change_taken_as_resolved": "13%"}, "mean bond length": {"bar": "missed, with an error in a change of 2.7% among films, against a bar of 2% and 22% for predicting no change", "least_change_taken_as_resolved": "4%"}, "mean coordination number": {"bar": "missed, with an error in a change of 13% (15% among films), against a bar of 10% and 69% for predicting no change", "least_change_taken_as_resolved": "17%"}}, "failed": {"Tauc gap, between like materials": "an error in a change of 29%, against a bar of 9% and 24% for predicting no change"}}, "remarks": ["Tauc's line is fitted to the cells' mean r²SCAN spectrum of independent electrons, raised by that much, where α is 100,000 to 400,000 cm⁻¹."], "caution": "Some of these results are doubtful; see the notes after them.", "density_g_per_cm3": {"mean": 4.461, "standard_error": 0.019, "cells": 6}, "youngs_modulus_gpa": {"mean": 15.131, "standard_error": 0.778, "cells": 6}, "refractive_index": {"mean": 2.714, "standard_error": 0.032, "cells": 4}, "static_dielectric_constant": {"mean": 10.361, "standard_error": 0.802, "cells": 4}, "tauc_gap_ev": {"mean": 1.376, "standard_error": 0.032, "cells": 4}, "mean_coordination": {"mean": 2.487, "standard_error": 0.016, "cells": 6}, "mean_bond_length_angstrom": {"mean": 2.449, "standard_error": 0.002, "cells": 6}, "formation_energy_ev_per_atom": {"mean": -0.115, "standard_error": 0.003, "cells": 6}, "reuss_lower_bound_on_youngs_modulus_gpa": 13.419, "neighbours": {"Ge": {"Se": {"number": 3.725, "median_distance_angstrom": 2.384}, "Te": {"number": 0.275, "median_distance_angstrom": 2.607}}, "Se": {"Ge": {"number": 1.503, "median_distance_angstrom": 2.384}, "Se": {"number": 0.14, "median_distance_angstrom": 2.373}, "Te": {"number": 0.365, "median_distance_angstrom": 2.564}}, "Te": {"Ge": {"number": 0.317, "median_distance_angstrom": 2.607}, "Se": {"number": 1.042, "median_distance_angstrom": 2.564}, "Te": {"number": 0.75, "median_distance_angstrom": 2.786}}}, "spectrum": {"note": "Near and below the gap it includes the defect states that so fast a quench leaves.", "photon_energy_ev": [0.4, 0.9, 1.4, 1.9, 2.4, 2.9, 3.4, 3.9, 4.4], "epsilon_2": [0.0, 0.651, 0.378, 2.104, 4.223, 6.4, 7.374, 6.874, 6.215]}, "notes_on_the_results": {"remarks": ["Cell 4's response to a field is kept, but is doubtful. Its gap in r²SCAN is under 0.25 eV on the spectrum's finer mesh, and defect levels often inflate such a cell's ε∞, which here is 8.6.", "Where a cell's gap on that mesh is over 0.25 eV, ε∞ is 7.1, 7.1, 6.8.", "HSE06's highest filled and lowest empty levels at Γ, which may be a defect's, lie 1.33, 1.58, 1.73, 0.51 eV apart in the cells. It puts the six levels on each side of the gap 0.51 eV further apart, on average, than r²SCAN does.", "The cells' own indices are 2.708, 2.707, 2.642, 2.798, and those cells' mean density is 4.453 g/cm³."]}, "run_times": ["melt and quench on a learned NEP in LAMMPS, and an anneal on PET-MAD-S 1.6, 6 runs (100 atoms): 1,378 to 1,406 s each on 4 vCPUs (AMD EPYC).", "r²SCAN+rVV10 relaxation in VASP, 6 runs (100 atoms): 576 to 2,494 s each on 16 vCPUs (AMD EPYC, Intel Xeon).", "r²SCAN response to a field in VASP, 4 runs (100 atoms): 2,333 to 4,061 s each on 16 vCPUs (AMD EPYC).", "r²SCAN+rVV10 force constants in VASP, 4 runs (100 atoms): 737 to 1,344 s each on 16 vCPUs (AMD EPYC).", "r²SCAN+rVV10 elastic constants in VASP, 6 runs (100 atoms): 872 to 1,889 s each on 16 vCPUs (AMD EPYC, Intel Xeon).", "HSE06 levels in VASP, 4 runs (100 atoms): 250 to 346 s each on 16 vCPUs (AMD EPYC).", "r²SCAN optical spectrum in VASP, 4 runs (100 atoms): 527 to 1,069 s each on 16 vCPUs (AMD EPYC)."]}